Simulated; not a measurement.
{"series": "recombinative desorption, as the reaction changes (crystal: GaN; face: (0001); cover of the other sites: H; site: two neighbouring top atoms; strain: strained by +1.5% in its plane)", "what_changes": "the reaction", "about": "These values are gathered from the members' own records, and the series may have further members that aren't given here. A pair of members is compared in the methods that have both. The methods disagree on it if two put it in opposite orders, each by more than any stated margin, and it's otherwise too close to tell if one is within that margin. Signs are counted likewise. A percentage is null where the mean size is within the margin. Agreement between methods doesn't show that they're right.", "quantities": [{"quantity": "the barrier from the lowest earlier minimum on the surface to the saddle, in eV", "methods_and_checks": ["Plane-wave PAW DFT on slabs in the DFT code, with no zero-point terms. A learned potential proposed the structures, r²SCAN+rVV10 converged them, and any other method is a single point on those. This sort of step missed our check against measurements. Against 6 measured barriers to the desorption of H₂ from Si, Ge and diamond, and of HCl and HBr from Ge, with zero-point terms added and the lowest of our mechanisms for each, r²SCAN+rVV10 was off by 0.33 eV on average (15% of their mean size), and too high in 4. On the same structures the error was 0.34 eV (15%) in HSE06-D3(BJ), 0.43 eV (19%) in rev-vdW-DF2, 0.49 eV (21%) in RPBE. Of 8 differences over 0.3 eV between those cases, r²SCAN+rVV10 had the right sign in 8, and was off by 0.63 eV (39%) on average. Most of the references rest on desorption peaks with an assumed prefactor, and are uncertain by about 15%. The largest misses, on diamond, are each for one mechanism. RPBE has no dispersion term, so can put a state that dispersion binds, as it does a large adsorbed molecule, far too high. The methods' agreement is therefore also counted without it."], "members": [{"member": "CH₃* + H* → CH₄(g), at two neighbouring top atoms (Ga–CH₃ and Ga–H), with one top atom in four uncovered", "r²SCAN+rVV10": 2.54, "HSE06-D3(BJ)": 2.63, "rev-vdW-DF2": 2.32, "RPBE": 2.37}, {"member": "H* + H* → H₂(g), at two neighbouring top atoms (Ga–H and Ga–H), with one top atom in four uncovered", "r²SCAN+rVV10": 2.51, "HSE06-D3(BJ)": 2.64, "rev-vdW-DF2": 2.35, "RPBE": 2.28}, {"member": "NH₂* + H* → NH₃(g), at two neighbouring top atoms (Ga–NH₂ and Ga–H), with one top atom in four uncovered", "note": "Its own record lists a doubt.", "r²SCAN+rVV10": 1.53, "HSE06-D3(BJ)": 1.6, "rev-vdW-DF2": 1.36, "RPBE": 1.32}], "agreement": {"margin": 0.03, "all methods but RPBE": {"on_each_member's_sign": {"agree": 3, "disagree": 0}, "on_each_pair's_order": {"agree": 2, "disagree": 0, "too_close_to_tell": 1}}, "all methods": {"on_each_member's_sign": {"agree": 3, "disagree": 0}, "on_each_pair's_order": {"agree": 2, "disagree": 0, "too_close_to_tell": 1}}, "HSE06-D3(BJ) against r²SCAN+rVV10": {"on_each_member's_sign": {"agree": 3, "disagree": 0}, "on_each_pair's_order": {"agree": 2, "disagree": 0, "too_close_to_tell": 1}, "mean_difference": 0.0967, "mean_absolute_difference_as_percent_of_the_mean_size": 4.4, "mean_absolute_difference_in_changes_between_members_as_percent_of_their_mean_size": 5.9}, "rev-vdW-DF2 against r²SCAN+rVV10": {"on_each_member's_sign": {"agree": 3, "disagree": 0}, "on_each_pair's_order": {"agree": 2, "disagree": 0, "too_close_to_tell": 1}, "mean_difference": -0.183, "mean_absolute_difference_as_percent_of_the_mean_size": 8.4, "mean_absolute_difference_in_changes_between_members_as_percent_of_their_mean_size": 5.9}, "RPBE against r²SCAN+rVV10": {"on_each_member's_sign": {"agree": 3, "disagree": 0}, "on_each_pair's_order": {"agree": 2, "disagree": 0, "too_close_to_tell": 1}, "mean_difference": -0.203, "mean_absolute_difference_as_percent_of_the_mean_size": 9.3, "mean_absolute_difference_in_changes_between_members_as_percent_of_their_mean_size": 5.9}}}, {"quantity": "the largest rise on the whole way from the reactants to the products, any desorption included, in eV", "methods_and_checks": ["Plane-wave PAW DFT on slabs in the DFT code, with no zero-point terms. A learned potential proposed the structures, r²SCAN+rVV10 converged them, and any other method is a single point on those. This sort of step missed our check against measurements. Against 6 measured barriers to the desorption of H₂ from Si, Ge and diamond, and of HCl and HBr from Ge, with zero-point terms added and the lowest of our mechanisms for each, r²SCAN+rVV10 was off by 0.33 eV on average (15% of their mean size), and too high in 4. On the same structures the error was 0.34 eV (15%) in HSE06-D3(BJ), 0.43 eV (19%) in rev-vdW-DF2, 0.49 eV (21%) in RPBE. Of 8 differences over 0.3 eV between those cases, r²SCAN+rVV10 had the right sign in 8, and was off by 0.63 eV (39%) on average. Most of the references rest on desorption peaks with an assumed prefactor, and are uncertain by about 15%. The largest misses, on diamond, are each for one mechanism. RPBE has no dispersion term, so can put a state that dispersion binds, as it does a large adsorbed molecule, far too high. The methods' agreement is therefore also counted without it."], "members": [{"member": "CH₃* + H* → CH₄(g), at two neighbouring top atoms (Ga–CH₃ and Ga–H), with one top atom in four uncovered", "r²SCAN+rVV10": 2.54, "HSE06-D3(BJ)": 2.63, "rev-vdW-DF2": 2.32, "RPBE": 2.37}, {"member": "H* + H* → H₂(g), at two neighbouring top atoms (Ga–H and Ga–H), with one top atom in four uncovered", "r²SCAN+rVV10": 2.51, "HSE06-D3(BJ)": 2.64, "rev-vdW-DF2": 2.35, "RPBE": 2.28}, {"member": "NH₂* + H* → NH₃(g), at two neighbouring top atoms (Ga–NH₂ and Ga–H), with one top atom in four uncovered", "note": "Its own record lists a doubt.", "r²SCAN+rVV10": 2.77, "HSE06-D3(BJ)": 2.85, "rev-vdW-DF2": 2.55, "RPBE": 1.97}], "agreement": {"margin": 0.03, "all methods but RPBE": {"on_each_member's_sign": {"agree": 3, "disagree": 0}, "on_each_pair's_order": {"agree": 2, "disagree": 0, "too_close_to_tell": 1}}, "all methods": {"on_each_member's_sign": {"agree": 3, "disagree": 0}, "on_each_pair's_order": {"agree": 0, "disagree": 2, "too_close_to_tell": 1}}, "HSE06-D3(BJ) against r²SCAN+rVV10": {"on_each_member's_sign": {"agree": 3, "disagree": 0}, "on_each_pair's_order": {"agree": 2, "disagree": 0, "too_close_to_tell": 1}, "mean_difference": 0.1, "mean_absolute_difference_as_percent_of_the_mean_size": 3.8, "mean_absolute_difference_in_changes_between_members_as_percent_of_their_mean_size": 19.2}, "rev-vdW-DF2 against r²SCAN+rVV10": {"on_each_member's_sign": {"agree": 3, "disagree": 0}, "on_each_pair's_order": {"agree": 2, "disagree": 0, "too_close_to_tell": 1}, "mean_difference": -0.2, "mean_absolute_difference_as_percent_of_the_mean_size": 7.7, "mean_absolute_difference_in_changes_between_members_as_percent_of_their_mean_size": 23.1}, "RPBE against r²SCAN+rVV10": {"on_each_member's_sign": {"agree": 3, "disagree": 0}, "on_each_pair's_order": {"agree": 0, "disagree": 2, "too_close_to_tell": 1}, "mean_difference": -0.4, "mean_absolute_difference_as_percent_of_the_mean_size": 15.3, "mean_absolute_difference_in_changes_between_members_as_percent_of_their_mean_size": 242.3}}}, {"quantity": "the reaction energy, in eV", "methods_and_checks": ["Plane-wave PAW DFT on slabs in the DFT code, with no zero-point terms. A learned potential proposed the structures, r²SCAN+rVV10 converged them, and any other method is a single point on those. This sort of step missed our check against measurements. Against 6 measured barriers to the desorption of H₂ from Si, Ge and diamond, and of HCl and HBr from Ge, with zero-point terms added and the lowest of our mechanisms for each, r²SCAN+rVV10 was off by 0.33 eV on average (15% of their mean size), and too high in 4. On the same structures the error was 0.34 eV (15%) in HSE06-D3(BJ), 0.43 eV (19%) in rev-vdW-DF2, 0.49 eV (21%) in RPBE. Of 8 differences over 0.3 eV between those cases, r²SCAN+rVV10 had the right sign in 8, and was off by 0.63 eV (39%) on average. Most of the references rest on desorption peaks with an assumed prefactor, and are uncertain by about 15%. The largest misses, on diamond, are each for one mechanism. RPBE has no dispersion term, so can put a state that dispersion binds, as it does a large adsorbed molecule, far too high. The methods' agreement is therefore also counted without it."], "members": [{"member": "CH₃* + H* → CH₄(g), at two neighbouring top atoms (Ga–CH₃ and Ga–H), with one top atom in four uncovered", "r²SCAN+rVV10": 2.09, "HSE06-D3(BJ)": 2.26, "rev-vdW-DF2": 1.91, "RPBE": 1.43}, {"member": "H* + H* → H₂(g), at two neighbouring top atoms (Ga–H and Ga–H), with one top atom in four uncovered", "r²SCAN+rVV10": 2.38, "HSE06-D3(BJ)": 2.54, "rev-vdW-DF2": 2.18, "RPBE": 1.96}, {"member": "NH₂* + H* → NH₃(g), at two neighbouring top atoms (Ga–NH₂ and Ga–H), with one top atom in four uncovered", "note": "Its own record lists a doubt.", "r²SCAN+rVV10": 2.77, "HSE06-D3(BJ)": 2.85, "rev-vdW-DF2": 2.55, "RPBE": 1.97}], "agreement": {"margin": 0.03, "all methods but RPBE": {"on_each_member's_sign": {"agree": 3, "disagree": 0}, "on_each_pair's_order": {"agree": 3, "disagree": 0}}, "all methods": {"on_each_member's_sign": {"agree": 3, "disagree": 0}, "on_each_pair's_order": {"agree": 2, "disagree": 0, "too_close_to_tell": 1}}, "HSE06-D3(BJ) against r²SCAN+rVV10": {"on_each_member's_sign": {"agree": 3, "disagree": 0}, "on_each_pair's_order": {"agree": 3, "disagree": 0}, "mean_difference": 0.137, "mean_absolute_difference_as_percent_of_the_mean_size": 5.7, "mean_absolute_difference_in_changes_between_members_as_percent_of_their_mean_size": 13.2}, "rev-vdW-DF2 against r²SCAN+rVV10": {"on_each_member's_sign": {"agree": 3, "disagree": 0}, "on_each_pair's_order": {"agree": 3, "disagree": 0}, "mean_difference": -0.2, "mean_absolute_difference_as_percent_of_the_mean_size": 8.3, "mean_absolute_difference_in_changes_between_members_as_percent_of_their_mean_size": 5.9}, "RPBE against r²SCAN+rVV10": {"on_each_member's_sign": {"agree": 3, "disagree": 0}, "on_each_pair's_order": {"agree": 2, "disagree": 0, "too_close_to_tell": 1}, "mean_difference": -0.627, "mean_absolute_difference_as_percent_of_the_mean_size": 26.0, "mean_absolute_difference_in_changes_between_members_as_percent_of_their_mean_size": 55.9}}}]}